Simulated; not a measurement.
{"formula": "Ca3AlSi3", "space_group": "C2/m", "property": "optical response and colour of a metal", "method": {"name": "r²SCAN", "program": "dft", "known_error": "In our tests on 21 metals, its reflectance near 633 nm missed the measured one by 4 percentage points in the median, but by 19 to 28 in copper, TiN and AuAl₂, and in an earlier test by 38 in VN."}, "notes": ["The spectrum is that of independent particles, without local fields or spin–orbit coupling. The free electrons' damping isn't calculated, but taken as 0.1 eV. The transitions between bands are smeared by 0.1 eV, and their lifetimes, which would smooth peaks and dips, are left out.", "A reflectance is a flat surface's at normal incidence, and the colour is that of its mirror reflection in daylight. They and ε are means over polarisations. The film is free-standing and has that mean ε, and the sunlight is AM1.5G. The sphere is far smaller than the wavelength, and a value for a range is a mean over photon energy.", "The lowest plasmon is taken as the first energy at which ε₁ rises through zero with an ε₂ under 2, or under 5 if that zero is sharp. The strongest peak of energy loss can lie far higher. Over 8 eV ε₁ often grazes zero, so the plasmon can be many eV wide, and another zero could have counted. Its energy hasn't been tested against measurement."], "values": {"unscreened_plasma_energy_of_free_electrons_eV": 1.62, "least_unscreened_plasma_energy_over_polarisations_eV": 1.3, "polarisation_of_plasmon_and_onset": "in the direction in which the crystal conducts best", "lowest_plasmon_eV": 13.88, "interband_onset_eV": null, "reflectance_percent": {"450 nm": 47, "550 nm": 45, "633 nm": 42, "650 nm": 42}, "permittivity_at_633_nm": {"ε1": 11, "ε2": 13}, "interband_ε2": {"0.5 eV": 31, "0.75 eV": 30, "1 eV": 20, "1.25 eV": 14, "1.5 eV": 12, "2 eV": 14, "3 eV": 16, "5 eV": 6.6}, "colour_CIELAB": {"L*": 73, "a*": -1, "b*": -2, "C*": 2}, "sunlight_absorbed_by_an_opaque_piece_percent": 54, "daylight_through_a_10_nm_film_percent": 27, "width_of_hyperbolic_range_eV": 0.0, "absorption_of_a_small_sphere_in_water_um2_per_um3": {"400 to 700 nm": 12, "700 to 1350 nm": 6.1}, "mean_interband_ε2_from_800_to_2500_nm": 21}, "structure": {"cell": {"a": 11.026, "b": 4.422, "c": 13.807, "beta": 109.73}, "sites": [["Ca", "4i", 0.0169, 0, 0.38], ["Ca", "4i", 0.1066, 0, 0.9242], ["Ca", "4i", 0.2324, 0, 0.2239], ["Al", "4i", 0.2764, 0, 0.6016], ["Si", "4i", 0.3471, 0, 0.4468], ["Si", "4i", 0.4023, 0, 0.9245], ["Si", "4i", 0.4714, 0, 0.774]], "relaxed_in": "r²SCAN", "starting_structure": "a calculated one from the Alexandria database"}, "ground_state": {"method": "r²SCAN", "program": "dft", "energy_above_hull_meV_per_atom": 31, "magnetic_order": "none"}, "notes_on_the_results": {"notes": ["The free electrons' plasma energy is 1.62 eV (1.9 along b, 1.6 along a and 1.3 perpendicular to the ab plane). The plasmon is given for light polarised in the direction in which the crystal conducts best. That polarisation's ε₁ first rises through zero at 0.34 eV, but with an ε₂ of 55 that is too damped to count as a plasmon. The lowest zero that is sharp, or has little loss, is the plasmon at 13.88 eV.", "Up to 8 eV, the mean ε₂ of the transitions between bands has a local peak of 17 at 2.7 eV. For light polarised in the direction in which the crystal conducts best, the ε₂ of the transitions between bands is already over 1 at 0.3 eV, the lowest energy that is looked at, so no onset is given. A clear window, in which it stays under 1 just above the plasmon, is looked for only where the plasmon lies under 5 eV.", "At 633 nm, depending on the polarisation, the reflectance runs from 40 to 46%, a contrast of 6 points.", "The absorption of a small sphere of it in water has no strong, clear peak between 0.5 and 5 eV, but rises to 81 μm² per μm³ by 5 eV. The sphere's plasmon needs ε₁ near −3.5 and a small ε₂.", "From 2.92 eV to 3.68 eV, ε₁ is negative for one polarisation and positive for another, and that is the widest of several such stretches. But to count as hyperbolic it has to be larger in size than ε₂ in both, and no such range is 0.05 eV wide. Within that stretch it comes nearest at 3.34 eV, where ε is −4.2 + 17i at 49° from c and 3.4 + 14i along b."]}, "run_times": {"this_property": ["r²SCAN single point with independent-particle optics (14 atoms, 225 k-points, 165 bands, k·p interpolation between the k-points): 69 s on 16 vCPUs (AMD EPYC)."]}}